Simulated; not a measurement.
{"formula": "CaCu2O3", "space_group": "Cmmm", "property": "effective masses", "method": {"name": "r²SCAN without spin–orbit coupling or phonons, as the bare bands' conductivity masses, averaged over each edge's carriers at 300 K", "program": "The DFT code and BoltzTraP2 26.3.1", "known_error": "We have no test on magnets, whose masses depend strongly on the functional."}, "notes": ["A carrier's mass is the harmonic mean over directions.", "The distance to the next band is the least at one k-point, among the states within 0.1 eV of the edge.", "The masses are averaged over magnetic domains.", "The moments are held in their order, which a real crystal may have lost at 300 K. Another order, even of nearly the same energy, can halve or double a heavy mass.", "Values are capped at 50 mₑ. A heavier mass is only rough, and the interpolation's noise can make it far too light.", "The remaining notes are on the crystal's structure and ground state.", "r²SCAN can choose the wrong magnetic order, or give one to a crystal that really has none."], "caution": "Some of these results are doubtful; see the notes after them.", "structure": {"cell": {"a": 3.871, "b": 11.393, "c": 3.224}, "sites": [["Ca", "2a", 0, 0, 0], ["Cu", "4j", 0, 0.334, 0.5], ["O", "2c", 0.5, 0, 0.5], ["O", "4j", 0, 0.166, 0.5]], "relaxed_in": "r²SCAN", "starting_structure": "a calculated one from the Open Quantum Materials Database"}, "values": {"electron_mass_mₑ": 2.3, "electron_masses_by_direction_mₑ": {"along a": 1.5, "along b": 1.8, "along c": 22}, "electron_density_of_states_mass_mₑ": 7.8, "effective_density_of_conduction_states_at_300_K_per_cm3": 5.5e+20, "distance_to_the_next_conduction_band_of_its_spin_eV": 0.61, "hole_mass_mₑ": 1.2, "hole_masses_by_direction_mₑ": {"along a": 0.57, "along b": 1.4, "along c": "over 50"}, "hole_density_of_states_mass_mₑ": 5.8, "effective_density_of_valence_states_at_300_K_per_cm3": 3.5e+20, "distance_to_the_next_valence_band_of_its_spin_eV": 0.07}, "ground_state": {"method": "r²SCAN", "program": "dft", "energy_above_hull_meV_per_atom": 41, "magnetic_order": "antiferromagnetic"}, "notes_on_the_results": {"notes": ["Holes: 0.57 mₑ along a, 1.41 along b and 210 along c, with a harmonic mean of 1.22. Their density-of-states mass, with all bands and valleys, is 5.81 mₑ. At the edge's own wavevector, the next band of its spin lies 0.12 eV lower. Among the states within 0.1 eV of the edge, that vertical distance falls to about 0.07 eV.", "The gap of these bands, 1.03 eV, is well under HSE06's, 3.01, but HSE06 can overstate the gaps of such compounds, so either may be the nearer.", "The magnetic cell is twice as large as the crystal's primitive cell. That folds the bands, so the next band can be the same one, brought from another wavevector.", "The remaining notes are on the crystal's structure and ground state.", "Without a U, the gap in r²SCAN of a compound with moments on an open d shell can be several times too narrow."]}, "run_times": {"this_property": ["r²SCAN single point with band energies, 6 runs (12 atoms, 288 k-points, spin-polarised): from 13 s (bands at 114 k-points) to 19 s (bands at 320 k-points) on 16 vCPUs, summing to 95 s.", "BoltzTraP2, band interpolation and Boltzmann transport (12 atoms, 8 bands, 639 irreducible k-points): 10 s on 4 vCPUs (Intel Xeon).", "Together these used 26 vCPU-minutes."]}}